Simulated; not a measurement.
{"step": "Si2H6* → 2 SiH3*", "face": "IrSi(011)", "about": "Part of a network of reactions for the thermal atomic layer deposition of IrSi on itself. The slab was cut from the crystal at rev-vdW-DF2's lattice (a = 5.556, b = 3.295, c = 6.265 Å), and is 7.4 Å thick, with its lowest 50% of atoms held and Si outermost. In rev-vdW-DF2 it had the lowest surface energy, by only 1 to 3%, of 38 endings of 9 low-index faces that aren't polar, each in its smallest cell, at chemical potentials midway between those of the film's equilibria with its two neighbouring solids. In rev-vdW-DF2's tests of this slab with Cl, CO and an adatom, a finer k-mesh than the energies' moved an energy of adsorption by up to 0.03 eV (1.6%), and more held layers by 0.07 eV (4.1%), where the percentages are of those energies' mean size.", "method": "Plane-wave PAW DFT in our DFT code. rev-vdW-DF2 made the structures and vibrations, from starts that learned potentials proposed, and r²SCAN+rVV10, optB88-vdW and RPBE are single points on those structures. optB88-vdW is close kin to rev-vdW-DF2, so their agreement shows little, and RPBE has no dispersion, so it binds large fragments too weakly. A star marks what is adsorbed. Each fragment is alone in its cell on a clean face, where a film that grows is crowded and rough. Energies are electronic, with no zero-point energy unless they say so. The slab is Ir48Si48, with its lowest 48 atoms held, in a cell of 1.57 nm² by 25 Å, with a dipole correction. Its k-mesh is 2×2 shifted for structures and 2×2 shifted for energies, which are extrapolated from a Gaussian smearing of 0.2 eV. Each energy had a search for lower electronic states. rev-vdW-DF2's also tested for a magnet, and the other methods have spin only where it found one. Wavenumbers are with the slab held still, so by the reduced mass the stretch of a bond to one of its atoms is too low, by up to about half where that atom is much the lighter. Reactants and products are each at their lowest found, and apart, from runs that aren't among those timed here. For a metal complex that any cycle doses, a whole silane, H2, O2, O3 and N2O, that is only among the forms in which it lands from the gas. Free molecules and solids were relaxed in rev-vdW-DF2 too, in cells and meshes of their own, and each method has one cutoff for them and the slab. Atoms count as bonded within 1.22 times the sum of their covalent radii plus 0.1 Å, and hollows of different stacking aren't told apart.", "search": "The learned potential PET-MAD began 36 scans and 80 guesses with the bonds half made, and refined the lowest. Another learned potential climbed from 32 copies of the lowest tops. DFT tried 4 of the lowest paths, and a lower one may exist. Moves between sites and conformers are taken to be faster than the step. One calculator jumped between all these structures, which is the likely cause of any warning on its trajectory's energy.", "known_errors": ["Against 15 barriers of small molecules on Ru, Rh, Ir and NiAl, derived from measurements (three are those of functionals that match molecular beams, one of them RPBE), the mean absolute error was 0.41 eV (46% of the mean size) in rev-vdW-DF2, 0.50 (55%) in r²SCAN+rVV10, 0.35 (39%) in optB88-vdW and 0.16 (18%) in RPBE. On average rev-vdW-DF2 put the 7 from the gas 0.56 eV (77%) too low, the 5 splittings on the surface 0.29 eV (31%) too low and the 3 recombinations 0.28 eV (22%) too high. In rev-vdW-DF2, 29 differences between them of over 0.2 eV (0.87 on average) were 58% off, and 86% had the right sign. So rev-vdW-DF2 missed our pass mark (0.2 eV and 25%, with differences under 50% off and 85% right in sign). RPBE met it. Trends between faces are barely tested. No measured case had a halogen, a precursor or a large ligand, or was on Mo or a silicide.", "A random 162 steps were searched again on PET-MAD alone, about three times as hard and from another seed. In rev-vdW-DF2 its top was over 0.1 eV lower (about 14% of a typical barrier) in 24, and that much higher in 11. Only 10 of the lower ones were converged saddles that lead to the products, and those were at most 0.5 eV lower.", "As a test of the program alone, VASP made r²SCAN+rVV10 single points on the same structures for 1099 steps of smaller fragments without spin. Its barriers differed from our DFT code's by a mean 0.004 eV (0.6% of their mean size), and by at most 0.03."], "outcome": "On the lowest proposed path DFT couldn't converge this step's saddle, so the barrier is only an estimate, which may be too high or too low. The top is no stationary point: DFT relaxed it with its reacting coordinates held where PET-MAD's path was highest, and with springs on any other bond within the adsorbate that was about to part. ", "reaction_energy_eV": {"rev-vdW-DF2": -2.52, "r²SCAN+rVV10": -2.95, "optB88-vdW": -2.22, "RPBE": -2.23, "range": "0.73 eV, 29% of their mean size (0.73 eV without RPBE)", "signs": "agree"}, "in_rev-vdW-DF2": {"apart": {"Si2H6*": "H to 1 Ir", "SiH3*": "Si to 2 Ir; H to 1 Ir"}, "at_the_top": {"bonds_to_the_slab_Å": {"H4–Si(s)": [1.71], "Si5–Ir(s)": [2.42, 2.44], "Si5–Si(s)": [2.42], "H6–Si(s)": [1.63], "H7–Ir(s)": [1.68]}, "own_bonds_Å": {"Si1–H2": 1.52, "Si1–H3": 1.51, "Si1–H4": 1.63, "Si5–H6": 1.77, "Si5–H7": 1.78, "Si5–H8": 1.5}, "bader_charge_e": -0.36, "bader_charges_e": {"Si1": 1.56, "H2": -0.63, "H3": -0.63, "H4": -0.68, "Si5": 1.59, "H6": -0.7, "H7": -0.28, "H8": -0.59}, "work_function_eV": {"clean": 4.95, "with_it": 4.78}, "d_band_centre_of_the_bonded_atoms_when_clean_eV": -2.11, "largest_move_of_a_slab_atom_Å": 0.28, "wavenumbers_cm-1": "126i 70 129 162 185 220 262 305 370 404 428 563 656 688 870 887 966 1075 1497 1551 1767 2001 2048 2067", "structure_Å": "Si1 0.00 0.00 2.73; H2 -0.68 -0.66 3.91; H3 0.52 -1.15 1.89; H4 -1.33 0.38 1.86; Si5 1.26 2.72 1.43; H6 -0.16 3.72 1.76; H7 2.82 3.46 0.99; H8 1.65 3.00 2.85; Si(s) -1.49 0.45 0.15; Ir(s) 0.47 1.68 -0.61; Ir(s) 2.11 4.12 -0.38; Si(s) -0.39 3.96 0.16"}}, "notes": ["Si2H6* is taken as it lands from the gas, with no full bond from its Si to the slab. A form with one may be much lower, and may be the one in which it lands on another face.", "Past the top further bonds part, to give SiH3* + SiH2* + H*, so the path doesn't end at the equation's products, and any backward rate follows only from detailed balance.", "In RPBE the reactant lies above the free molecule at this structure, so that method's rates here mean little."], "doubts": ["Some of these results are doubtful; see the notes after them."], "notes_on_the_results": {"doubts": ["On PET-MAD the molecule broke as it landed in 13 of 40 tries, so it probably also has a faster way to split than this one."]}, "run_times": ["a search for a fragment's poses with the learned potential PET-MAD (104 atoms): 330 s on 16 vCPUs (Intel Xeon).", "a search for a step's saddles with the learned potential PET-MAD (104 atoms): 4,207 s on 16 vCPUs (Intel Xeon).", "rev-vdW-DF2 search for a saddle and its ends in our DFT code, with the learned potential PET-MAD choosing the steps (104 atoms): 5,874 s on 16 vCPUs (Intel Xeon).", "rev-vdW-DF2 relaxation of a slab in our DFT code (96 atoms): 55 s on 16 vCPUs (AMD EPYC).", "rev-vdW-DF2 single point on a slab in our DFT code, with a search for lower electronic states, 3 runs (96 to 104 atoms): 29 to 266 s each on 16 vCPUs (AMD EPYC).", "r²SCAN+rVV10 single point on a slab in our DFT code, with a search for lower electronic states, 2 runs (96 to 104 atoms): 116 to 136 s each on 16 vCPUs (AMD EPYC).", "optB88-vdW single point on a slab in our DFT code, with a search for lower electronic states, 2 runs (96 to 104 atoms): 31 to 35 s each on 16 vCPUs (AMD EPYC).", "RPBE single point on a slab in our DFT code, with a search for lower electronic states, 2 runs (96 to 104 atoms): 21 to 38 s each on 16 vCPUs (AMD EPYC).", "searches for saddles and their ends with a learned potential, and not DFT (104 atoms): 21 s on one shared H100.", "rev-vdW-DF2 force constants of an adsorbate by finite differences in our DFT code, 2 runs (104 atoms): 458 to 467 s each on 16 vCPUs (AMD EPYC)."]}